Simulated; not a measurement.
{"formula": "PbPuTiO6", "space_group": "P-31c", "property": "vacancy", "of": {"defect": "Pu vacancy", "charge": 0}, "method": {"name": "r²SCAN supercell, relaxed in a fixed cell", "program": "dft", "known_error": "In 25 pure metals the vacancy's energy was 0.3 eV from the measured one on average and up to 1.1 eV off, and five vacancies other than O's in compounds with a gap were 0.2 to 1.1 eV too low; no alloy or metallic compound was checked, and of magnetic compounds only two oxides, whose O vacancies were 0.3 and 0.9 eV too high."}, "notes": ["Only the neutral defect was calculated, though in a crystal with a gap a charged one may cost less.", "The values leave out spin–orbit coupling.", "The remaining notes are on the crystal's structure and ground state.", "A partly filled 5f shell has several states in r²SCAN, and a calculation can end in one that is up to 0.1 eV per atom above the lowest, with another gap and another ranking of the magnetic orders.", "r²SCAN puts the filled 5f levels of plutonium too high and the empty ones too low, so the real gap may be much wider than r²SCAN's, as it was by 1.5 to 2 eV in our tests of three dioxides.", "With spin–orbit coupling a gap in r²SCAN is usually too narrow, so it needn't be nearer the real one than the gap without.", "r²SCAN can choose the wrong magnetic order, or give one to a crystal that really has none."], "caution": "The crystal's structure or ground state is in some doubt; see the notes after the results.", "values": {"formation_energy_with_its_atom_put_in_its_element_eV": null, "element_as": null, "change_of_net_moment_muB": null}, "structure": {"cell": {"a": 5.409, "c": 10.518}, "sites": [["Pb", "2b", 0, 0, 0], ["Pu", "2c", "1/3", "2/3", 0.25], ["Ti", "2d", "2/3", "1/3", 0.25], ["O", "12i", 0.0121, 0.3821, 0.6472]], "relaxed_in": "r²SCAN", "starting_structure": "a calculated one from the Alexandria database"}, "ground_state": {"method": "r²SCAN", "program": "dft", "energy_above_hull_meV_per_atom": 95, "magnetic_order": "ferromagnetic", "kind_of_order_is_decided_in_this_method": false}, "notes_on_the_results": {"notes": ["Its energy isn't settled. The crystal itself has a lower form, into which the defect lets it relax. With the atom put back, the supercell of 72 atoms relaxes to 27 meV per atom under the crystal, or 1.97 eV in all. There Ti has moved furthest, by 0.42 Å, and to within 0.1 Å the space group is P2_1/c. It changes the moments of atoms over 5.1 Å away by up to 2.0 μB, so the supercell has left the crystal's magnetic state. In a supercell of 72 atoms that repeats every 10.5 Å, the calculation gave 13.57 eV for the vacancy, against distorted δ-Pu (space group I4/mmm, not its usual form, antiferromagnetic in r²SCAN, unlike the real metal). The vacancy is set against the supercell relaxed without it, which lies 1.97 eV under the undistorted crystal. The cell's net moment changed by −4.00 μB. A lone vacancy's energy in this crystal may be very different, so nothing here counts as a value. A learned potential (PET-OMat) finds the crystal itself ready to distort, as DFT does, so DFT started from the undistorted crystal. There was no general search for other minima, and one may be lower. Four further starting structures for DFT had a new bond between two of the vacancy's anions, or one anion moved into the empty site. One of the second kind gave the lowest form. Its lead over the other forms may include the crystal's own gain.", "The remaining notes are on the crystal's structure and ground state.", "The ground state's moments on plutonium are the spins alone, without the orbital moments that spin–orbit coupling brings. The real moments on plutonium, and their order, may be quite different, or they may vanish.", "The magnetic order is undecided, since the lowest states are too close to rank with confidence.", "The gap depends on the order: in r²SCAN and on the same k-points, another state, with opposed spins and no net moment, has a gap that is 0.07 eV wider."]}, "run_times": {"this_property": ["The learned potential PET-OMat, relaxations of a supercell with a vacancy (71 atoms, 1 defect position): 96 s on 16 vCPUs (AMD EPYC).", "r²SCAN relaxation in a fixed cell, 6 runs (12 k-points, spin-polarised): from 14 min (71 atoms, 11 steps) to 84 min (71 atoms, 30 steps) on 16 vCPUs (AMD EPYC), summing to 5.0 h.", "r²SCAN single point, 4 runs (spin-polarised): from 17 s (18 atoms, 256 k-points) to 47 min (71 atoms, 4×4×4 k-mesh) on 16 vCPUs, summing to 92 min.", "r²SCAN single point (18 atoms, 48 k-points, spin-polarised): 59 s on 4 vCPUs (Intel Xeon).", "Together these used 106 vCPU-hours.", "Its runs, timed or not, include those on the perfect crystal, but not any shared ones behind its element's energy."]}}